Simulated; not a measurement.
{"reaction": "La(NHMe)3 → La(NHMe)2 + NHMe", "what": "Loss of NHMe from tris(methylamido)lanthanum as a radical, in the gas", "ligands": {"NHMe": "methylamido"}, "about": "Each species is calculated as one uncharged molecule in vacuum, in its lowest form found, whatever its form in a real solid, liquid or vapour. Molecules are chosen to fill series, and some have never been made.", "series": ["Loss of NHMe from M(NHMe)3 as a radical, in the gas", "Loss of X from LaX3 as a radical, in the gas", "Loss of NHMe from La(NHMe)Z2 as a radical, in the gas"], "method": {"program": "The DFT code, in Gaussian basis sets, with all electrons and scalar relativity (X2C).", "structures": "Shapes, conformers and spins were searched with the learned potential OrbMol-v2. The lowest few of each spin were then relaxed in PBE0-D3(BJ), which also gave the harmonic vibrations. That used x2c-TZVPPall on C and H, and the energies' basis on other atoms.", "energies": "Single points on those structures, each with a search for lower electronic states, in x2c-TZVPPall (quadruple zeta from K on) with added diffuse functions, and with no counterpoise correction. Open shells are unrestricted, and so is a singlet where that lowers it. Each species has the spin that is lowest in ωB97M-V, which is the main method. ωB97M(2) is a double hybrid. Its second-order term can fail badly for a partly filled d shell, above all in the first row.", "CCSD(T)": "On restricted Hartree–Fock orbitals, in x2c-TZVPPall, plus MP2's change on going to x2c-QZVPPall with added diffuse functions. Hf to Hg instead have cc-pwCVTZ-PP and cc-pwCVQZ-PP, with core potentials. The valence is correlated, with any shells just under it, and the rest is frozen. It isn't extrapolated to a complete basis.", "thermal_terms": "An ideal gas at 1 bar, of rigid rotors with PBE0-D3(BJ)'s unscaled harmonic vibrations. The entropy of modes under about 100 cm⁻¹ is damped by Grimme's formula. Only one conformer counts, so entropies and free energies of floppy molecules are rough. All the methods share these terms, and the spin–orbit shift.", "charges_and_bond_orders": "Intrinsic charges and spin populations come from the DFT code's own form of intrinsic atomic orbitals, and bond orders are Wiberg–Mayer indices in similar orbitals.", "spin_orbit_coupling": "Its shift is that of self-consistent two-component PBE0, in a triple-zeta basis with spin–orbit core potentials on heavy atoms. A light degenerate radical has its first-order lowering instead, and a free F, Cl or Br atom has its hydride's shift plus that lowering (an atom's from the DFT code's built-in PBE atom)."}, "check_against_measurements": "This reaction counts as unchecked, as the check had too few cases like it. On 30 measured transition metals' bond enthalpies (nearly all to F, Cl or methyl, and none of them to Zr or Hf), ωB97M-V is off by a mean of 18 kJ/mol (4.8%), and passes the marks that were set beforehand.", "check_of_the_search": "Of 139 random reactions that were searched again, with 2.5 times the effort and other random starts, 0 of 263 species and 2 of 32 saddles came out over 4 kJ/mol lower. The largest fall in a barrier was 41 kJ/mol (13%). The reaction enthalpies moved by a mean of 0.1 kJ/mol (0.04%). That leaves out 1 whose repeat hadn't ended.", "products_less_reactants": {"enthalpy_at_298_K_kJ_per_mol": {"ωB97M-V": 364.3, "PBE0-D3(BJ)": 343.2, "r²SCAN-D4": 339.2, "ωB97M(2)": 352.2, "CCSD(T)": 353.8}, "agreement": "The 5 values agree on its sign. They span 25 kJ/mol, or 7% of ωB97M-V's.", "its_parts_kJ_per_mol": {"ωB97M-V electronic energy": 372.6, "spin–orbit shift": 0.1, "PBE0-D3(BJ) zero-point energy": -9.5, "heating to 298 K": 1.2}, "PBE0-D3(BJ)_entropy_at_298_K_J_per_mol_K": 179, "ωB97M-V_Gibbs_energy_at_1_bar_kJ_per_mol": {"298 K": 311, "500 K": 273, "700 K": 235}, "D3(BJ)_dispersion's_part_of_PBE0's_value_kJ_per_mol": 7.9}, "the_broken_bond_in_PBE0-D3(BJ)": {"ligand": "NHMe", "distances_Å": {"La–N": 2.27}, "bond_order": 1.01, "relaxed_force_constant_N_per_m": 186, "ligand's_intrinsic_charge_e": -0.38, "ligand's_Bader_charge_e": -0.67, "electronic_energy_to_part_the_unrelaxed_fragments_kJ_per_mol": 361, "their_relaxation_afterwards_kJ_per_mol": {"the rest": -8, "the ligand": -4}}, "ceilings_on_the_rate": {"method": "A rough ceiling, as no path was searched: the equilibrium constant, times the rate at which the two products would rejoin if every collision of hard spheres 5 Å across did so, and at most kT/h. A barrier to rejoining, a change of spin or the need to line up makes the real rate lower, perhaps by powers of ten. It's the forward rate alone, in the high-pressure limit, so a small molecule at a reactor's pressure can be far slower, and a surface far faster. The rates aren't checked against measurements, and an error of 10 kJ/mol changes one 8-fold at 300 °C. The methods share their entropies, whose error can be tenfold too, and isn't in the spread.", "200 °C": {"log10_of_the_rate_per_s": {"ωB97M-V": -20.8, "PBE0-D3(BJ)": -18.5, "r²SCAN-D4": -18.1, "ωB97M(2)": -19.5, "CCSD(T)": -19.7}, "spread_across_methods_in_powers_of_ten": 2.8, "in_ωB97M-V": {"set_by": "the products' parting", "ΔH_kJ_per_mol": 363, "log10_of_the_prefactor_of_exp(−ΔH/RT)_per_s": 19.2}}, "300 °C": {"log10_of_the_rate_per_s": {"ωB97M-V": -13.8, "PBE0-D3(BJ)": -11.9, "r²SCAN-D4": -11.5, "ωB97M(2)": -12.7, "CCSD(T)": -12.8}, "spread_across_methods_in_powers_of_ten": 2.3, "in_ωB97M-V": {"set_by": "the products' parting", "ΔH_kJ_per_mol": 361, "log10_of_the_prefactor_of_exp(−ΔH/RT)_per_s": 19.1}}, "400 °C": {"log10_of_the_rate_per_s": {"ωB97M-V": -8.9, "PBE0-D3(BJ)": -7.2, "r²SCAN-D4": -6.9, "ωB97M(2)": -7.9, "CCSD(T)": -8.1}, "spread_across_methods_in_powers_of_ten": 1.9, "in_ωB97M-V": {"set_by": "the products' parting", "ΔH_kJ_per_mol": 360, "log10_of_the_prefactor_of_exp(−ΔH/RT)_per_s": 19.1}}}, "species": [{"species": "La(NHMe)3", "name": "tris(methylamido)lanthanum", "formula": "C3H12LaN3", "spin": "singlet", "starts_relaxed": {"by the learned potential": 32, "by DFT, until clearly higher": 2}, "in_PBE0-D3(BJ)": {"bonds_to_the_centre": [{"ligand": "NHMe", "count": 3, "distances_Å": {"La–N": 2.27}, "bond_order": 1.01, "relaxed_force_constant_N_per_m": 186, "ligand's_intrinsic_charge_e": -0.38}], "angles_degrees": {"N–La–N": [120]}, "centre's_charge_e": {"intrinsic": 1.13, "Bader": 2.02}, "dipole_moment_D": 0.01, "highest_filled_level_eV": -5.52, "orbital_gap_eV": 4.56, "zero_point_energy_kJ_per_mol": 412.3, "entropy_at_298_K_J_per_mol_K": 462, "strongest_harmonic_infrared_bands_[cm⁻¹,km/mol]": [[458, 434], [500, 327], [1094, 228], [2954, 294], [3001, 458]], "atoms_Å": "La 0.000 0.000 0.000; C 2.569 -1.902 -0.225; N 1.292 -1.812 0.448; H 2.668 -2.780 -0.878; H 2.706 -1.027 -0.881; H 3.433 -1.903 0.454; H 1.154 -2.611 1.054; C -0.138 2.714 -1.697; N 0.730 1.582 -1.455; H 0.297 3.680 -1.406; H -1.060 2.611 -1.101; H -0.467 2.807 -2.741; H 1.581 1.665 -1.997; C -2.425 -0.809 1.928; N -2.018 0.233 1.012; H -1.641 -1.582 1.985; H -3.340 -1.336 1.626; H -2.575 -0.463 2.960; H -2.730 0.950 0.952"}}, {"species": "La(NHMe)2", "name": "bis(methylamido)lanthanum", "formula": "C2H8LaN2", "spin": "doublet", "⟨S²⟩_in_ωB97M-V": 0.75, "starts_relaxed": {"by the learned potential": 32, "by DFT, until clearly higher": 3}, "in_PBE0-D3(BJ)": {"bonds_to_the_centre": [{"ligand": "NHMe", "count": 2, "distances_Å": {"La–N": 2.207}, "bond_order": 1.16, "relaxed_force_constant_N_per_m": 214, "ligand's_intrinsic_charge_e": -0.3}], "angles_degrees": {"N–La–N": [115]}, "centre's_charge_e": {"intrinsic": 0.6, "Bader": 1.29}, "centre's_intrinsic_spin_population": 1.01, "dipole_moment_D": 0.45, "highest_filled_level_eV": -3.35, "orbital_gap_eV": 1.97, "zero_point_energy_kJ_per_mol": 274.3, "entropy_at_298_K_J_per_mol_K": 396, "strongest_harmonic_infrared_bands_[cm⁻¹,km/mol]": [[422, 65], [1106, 54], [1117, 180], [2990, 259], [3064, 87]], "atoms_Å": "La 0.000 0.000 0.000; C -0.324 -3.151 -1.130; N -0.770 -2.045 -0.308; H 0.577 -2.864 -1.682; H -1.066 -3.453 -1.879; H -0.062 -4.040 -0.544; H -1.604 -2.311 0.211; C 2.643 -0.241 -2.068; N 1.824 0.505 -1.136; H 2.686 0.220 -3.063; H 3.675 -0.374 -1.720; H 2.229 -1.245 -2.207; H 2.205 1.439 -1.007"}}, {"species": "NHMe", "name": "methylaminyl radical", "formula": "CH4N", "smiles": "C[NH]", "spin": "doublet", "⟨S²⟩_in_ωB97M-V": 0.754}], "run_times": ["search over shapes, conformers and spins, with the learned potential OrbMol-v2, 3 runs (6 to 19 atoms): 15 to 141 s each on 4 vCPUs (AMD EPYC).", "PBE0-D3(BJ) relaxations and vibrations, in the DFT code, 2 runs (13 to 19 atoms): 518 to 691 s each on 8 vCPUs (AMD EPYC).", "single points in four functionals, with PBE0's charges and bond orders, in the DFT code, 2 runs (13 to 19 atoms): 220 to 601 s each on 8 vCPUs (AMD EPYC).", "PBE0-D3(BJ) relaxations and vibrations, in the DFT code (6 atoms): 23 s on 4 vCPUs (AMD EPYC).", "single points in four functionals, with PBE0's charges and bond orders, in the DFT code (6 atoms): 20 s on 4 vCPUs (AMD EPYC).", "PBE0 single points without and with spin–orbit coupling, in the DFT code (19 atoms): 16 s on 8 vCPUs (AMD EPYC).", "CCSD(T) in a triple-zeta basis, and MP2 in a quadruple-zeta one, in the DFT code (19 atoms): 437 s on 32 vCPUs (AMD EPYC).", "PBE0 single points without and with spin–orbit coupling, in the DFT code, 2 runs (6 to 13 atoms): 8 to 88 s each on 4 vCPUs (AMD EPYC).", "CCSD(T) in a triple-zeta basis, and MP2 in a quadruple-zeta one, in the DFT code (13 atoms): 709 s on 16 vCPUs (Intel Xeon).", "CCSD(T) in a triple-zeta basis, and MP2 in a quadruple-zeta one, in the DFT code (6 atoms): 11 s on 4 vCPUs (AMD EPYC).", "PBE0-D3(BJ) single points of the two unrelaxed fragments, in the DFT code (13 atoms): 34 s on 4 vCPUs (AMD EPYC)."]}